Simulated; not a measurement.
{"material": "amorphous Zr₀.₆Al₀.₄O₁.₈ on Si", "family": "amorphous insulators on silicon, germanium and other cubic channels", "design": {"channel": "Si", "host": "Zr", "guest": "Al", "share": 0.4, "nitrogen": 0}, "what": "one periodic stack of amorphous Zr₀.₆Al₀.₄O₁.₈ and Si(001), with two interfaces", "formula": "Al16Zr24O88Si88", "method": "A stack is periodic, with two abrupt interfaces on Si(001), and has no native oxide, interlayer, hydrogen or fixed charge. The insulator has just enough extra anions to take the electrons of the faces' cut bonds. The insulator was melted and quenched between the faces by the learned potential PET-MAD, with every mass set to 25 u, under restraints that keep the channel whole, its back bonds free of anions, the anions apart and the film unpolarised. Then r²SCAN relaxed it for up to about eight steps at one k-point, with the channel's inner planes held, and lined up the two sides by the potentials at their atoms. The insulator's edges are medians over 6 cells of the glass alone, which PET-MAD quenched and r²SCAN relaxed. They are from PBE0 with 1/ε∞ of exact exchange, in one snapshot of PET-MAD's zero-point and 300 K vibrations. The channel's edges are HSE06's at r²SCAN's lattice, with the valence edge raised as spin–orbit coupling raises r²SCAN's. The code is our DFT code, but for the channel's lattice and spin–orbit shift and the glass's ε∞, which are VASP's.", "check_against_measurements": {"summary": "This method failed its check, against internal photoemission from one group on 12 channels and photoemission from seven groups on silicon. Between channels, a change in the insulator's conduction edge over the channel's valence edge was 0.68 eV off (root mean square), where 0.5 was allowed and predicting no change gives 0.70. A change of insulator was 0.69 eV off for electrons, against 0.64, and 0.87 for holes, against 0.92. Without silica, both were about twice as far off as predicting no change. Against internal photoemission, the conduction edges of insulators other than silica lay 0.5 eV too low on silicon, on average, and 0.5 eV too high on germanium. Barriers for holes were 0.7 eV too high on average, and Al₂O₃'s and HfO₂'s on silicon 0.9 to 2.3 eV too high. Nine of the alloy channels weren't compared, SiGe among them. The channel's gap, which the barrier for electrons subtracts, is unchecked, as are the density, the permittivity and the bonds.", "properties": {}}, "caveats": ["The potential feels no long-range field, and it sets where the ions near the interface end up, and so the interface's dipole. Melting eight pairs again in r²SCAN moved their mean barriers by up to 0.7 eV, and the standard errors leave that out.", "A stack has a gap if r²SCAN gives it over 0.3 eV at its one k-point. The others are averaged in, and the mean is unsound if they are the majority.", "By our own rule, a cell is partly crystallised if its cations' strongest Bragg peak is over half a perfect crystal's. Glassy ones have 0.15 to 0.4 of it, and some lie between.", "The hybrid's gaps of these glasses can miss those of real films by about 2 eV either way. Silica's is 9.9 eV against a measured 8.9 (Afanas'ev and Stesmans, 2000)."], "why_null": "On silicon, melts by this potential put the conduction edges of Al₂O₃, AlN and ZrO₂ 0.9 to 1.7 eV below those from internal photoemission, so such melts' barriers are left null where the cations are mostly Al or mostly Zr.", "against_photoemission": "This very pair wasn't compared. In the check's ZrO₂ on Si, the insulator's conduction edge over the channel's valence edge is 0.57 eV below the median of 3 series of measurements (whose values span 1.0 eV), and the barrier for holes is 0.30 eV above the median of 3 series of measurements (whose values span 0.6 eV). This design may miss by another amount.", "this_stack": {"electron_barrier_ev": null, "hole_barrier_ev": null, "r2scan_gap_at_one_k_point_ev": 1.277}, "mean_of_all_stacks": {"electron_barrier_ev": null, "hole_barrier_ev": null, "percent_with_a_gap": 100.0}, "partly_crystallised": false, "strongest_bragg_peak_of_the_cations": 0.216, "mean_atom_of_the_channel_faces": {"bonds_to_insulator_anions": 2.0, "bonds_to_insulator_cations": 0.0, "bonds_along_the_face": 0.0, "share_with_under_four_bonds": 0.0}, "largest_force_left_ev_angstrom": 0.052, "quench_ps": 14.1, "structure_from_learned_potential": {"lattice_angstrom": [[10.88, 0.0, 0.0], [0.0, 10.88, 0.0], [0.0, 0.0, 29.906]], "sites_fractional": [["Si", 0.9715, 0.9843, 0.4541], ["Si", 0.2798, 0.2931, 0.4582], ["Si", 0.0192, 0.5222, 0.4558], ["Si", 0.2183, 0.7367, 0.453], ["Si", 0.5199, 0.0269, 0.4564], ["Si", 0.7256, 0.2373, 0.4571], ["Si", 0.4931, 0.4997, 0.447], ["Si", 0.7653, 0.755, 0.4572], ["Si", 0.1281, 0.3807, 0.4108], ["Si", 0.3735, 0.133, 0.4131], ["Si", 0.1165, 0.8792, 0.4084], ["Si", 0.3667, 0.6328, 0.4078], ["Si", 0.6237, 0.3721, 0.4071], ["Si", 0.8681, 0.1303, 0.4108], ["Si", 0.6238, 0.8745, 0.4132], ["Si", 0.8743, 0.622, 0.4097], ["Si", 0.0018, 0.2507, 0.366], ["Si", 0.25, 0.0042, 0.366], ["Si", 0.9962, 0.7497, 0.3633], ["Si", 0.2492, 0.5015, 0.3629], ["Si", 0.4975, 0.2476, 0.3633], ["Si", 0.7486, 0.9986, 0.365], ["Si", 0.5004, 0.7532, 0.3649], ["Si", 0.7499, 0.4991, 0.3639], ["Si", 0.125, 0.125, 0.3183], ["Si", 0.375, 0.375, 0.3183], ["Si", 0.125, 0.625, 0.3183], ["Si", 0.375, 0.875, 0.3183], ["Si", 0.625, 0.125, 0.3183], ["Si", 0.875, 0.375, 0.3183], ["Si", 0.625, 0.625, 0.3183], ["Si", 0.875, 0.875, 0.3183], ["Si", 0.0, 0.0, 0.2728], ["Si", 0.25, 0.25, 0.2728], ["Si", 0.0, 0.5, 0.2728], ["Si", 0.25, 0.75, 0.2728], ["Si", 0.5, 0.0, 0.2728], ["Si", 0.75, 0.25, 0.2728], ["Si", 0.5, 0.5, 0.2728], ["Si", 0.75, 0.75, 0.2728], ["Si", 0.125, 0.375, 0.2274], ["Si", 0.375, 0.125, 0.2274], ["Si", 0.125, 0.875, 0.2274], ["Si", 0.375, 0.625, 0.2274], ["Si", 0.625, 0.375, 0.2274], ["Si", 0.875, 0.125, 0.2274], ["Si", 0.625, 0.875, 0.2274], ["Si", 0.875, 0.625, 0.2274], ["Si", 0.0, 0.25, 0.1819], ["Si", 0.25, 0.0, 0.1819], ["Si", 0.0, 0.75, 0.1819], ["Si", 0.25, 0.5, 0.1819], ["Si", 0.5, 0.25, 0.1819], ["Si", 0.75, 0.0, 0.1819], ["Si", 0.5, 0.75, 0.1819], ["Si", 0.75, 0.5, 0.1819], ["Si", 0.125, 0.125, 0.1364], ["Si", 0.375, 0.375, 0.1364], ["Si", 0.125, 0.625, 0.1364], ["Si", 0.375, 0.875, 0.1364], ["Si", 0.625, 0.125, 0.1364], ["Si", 0.875, 0.375, 0.1364], ["Si", 0.625, 0.625, 0.1364], ["Si", 0.875, 0.875, 0.1364], ["Si", 0.9987, 0.9982, 0.0909], ["Si", 0.2542, 0.2498, 0.0896], ["Si", 0.0018, 0.4937, 0.0913], ["Si", 0.2573, 0.7492, 0.0921], ["Si", 0.4979, 0.9996, 0.088], ["Si", 0.753, 0.2487, 0.0889], ["Si", 0.5029, 0.4964, 0.089], ["Si", 0.7485, 0.7541, 0.0903], ["Si", 0.1264, 0.37, 0.0439], ["Si", 0.3775, 0.1294, 0.0406], ["Si", 0.1335, 0.8761, 0.049], ["Si", 0.381, 0.6293, 0.0445], ["Si", 0.6321, 0.3746, 0.0414], ["Si", 0.8769, 0.1192, 0.0424], ["Si", 0.6222, 0.8733, 0.0408], ["Si", 0.8786, 0.625, 0.049], ["Si", 0.0255, 0.2201, 0.9974], ["Si", 0.2318, 0.0132, 0.9991], ["Si", 0.0274, 0.7289, 0.0076], ["Si", 0.2304, 0.5261, 0.0035], ["Si", 0.5267, 0.2324, 0.9936], ["Si", 0.7274, 0.0174, 0.9961], ["Si", 0.5274, 0.7222, 0.9934], ["Si", 0.7468, 0.5239, 0.9996], ["Al", 0.9086, 0.3947, 0.9207], ["Al", 0.8041, 0.1787, 0.7589], ["O", 0.7432, 0.3179, 0.732], ["O", 0.5335, 0.4726, 0.5516], ["O", 0.6822, 0.9174, 0.854], ["O", 0.6057, 0.7991, 0.7011], ["O", 0.5203, 0.4863, 0.9013], ["O", 0.8256, 0.5991, 0.6972], ["O", 0.257, 0.8251, 0.8183], ["O", 0.8739, 0.4058, 0.6532], ["Zr", 0.3371, 0.136, 0.731], ["Zr", 0.6217, 0.3369, 0.8717], ["O", 0.3692, 0.6519, 0.6455], ["Zr", 0.7478, 0.743, 0.8289], ["O", 0.096, 0.0523, 0.6305], ["O", 0.0609, 0.8532, 0.752], ["Zr", 0.9551, 0.9079, 0.914], ["O", 0.4958, 0.8757, 0.7813], ["O", 0.686, 0.0218, 0.6712], ["O", 0.3364, 0.3404, 0.7325], ["O", 0.9731, 0.2938, 0.571], ["Al", 0.4715, 0.8641, 0.7238], ["O", 0.4217, 0.974, 0.8658], ["O", 0.3817, 0.9728, 0.6971], ["O", 0.9067, 0.8338, 0.6856], ["O", 0.5613, 0.5305, 0.7435], ["O", 0.8007, 0.5675, 0.8246], ["Zr", 0.603, 0.3996, 0.6092], ["O", 0.8064, 0.7895, 0.7686], ["O", 0.6466, 0.5817, 0.6354], ["O", 0.1208, 0.6289, 0.4675], ["Zr", 0.3447, 0.4012, 0.548], ["O", 0.5068, 0.2071, 0.6933], ["O", 0.1192, 0.3916, 0.8059], ["O", 0.2243, 0.0371, 0.5616], ["O", 0.9662, 0.2789, 0.9537], ["O", 0.9623, 0.4684, 0.7481], ["Al", 0.3852, 0.682, 0.5865], ["O", 0.4947, 0.4348, 0.6689], ["O", 0.6942, 0.0591, 0.769], ["O", 0.7778, 0.2933, 0.5029], ["Zr", 0.7608, 0.93, 0.7175], ["O", 0.6654, 0.2368, 0.6174], ["O", 0.5891, 0.3502, 0.8097], ["O", 0.8912, 0.2399, 0.804], ["O", 0.8816, 0.0685, 0.8846], ["Zr", 0.5269, 0.9165, 0.5611], ["O", 0.2349, 0.275, 0.5094], ["O", 0.9978, 0.0294, 0.506], ["Al", 0.6306, 0.6019, 0.5337], ["O", 0.8198, 0.4872, 0.9551], ["O", 0.5365, 0.7207, 0.564], ["O", 0.3059, 0.3609, 0.877], ["Zr", 0.2872, 0.9989, 0.6321], ["O", 0.4878, 0.2849, 0.9444], ["O", 0.291, 0.9394, 0.9576], ["O", 0.392, 0.401, 0.4728], ["O", 0.0644, 0.84, 0.5654], ["Zr", 0.0742, 0.8222, 0.821], ["Al", 0.0386, 0.0157, 0.7537], ["Al", 0.2549, 0.7167, 0.6844], ["O", 0.123, 0.8892, 0.8885], ["O", 0.2584, 0.8136, 0.4962], ["Al", 0.7252, 0.0334, 0.8922], ["O", 0.455, 0.1539, 0.7818], ["O", 0.5817, 0.5833, 0.4775], ["O", 0.9655, 0.8032, 0.9665], ["Zr", 0.927, 0.438, 0.8201], ["O", 0.4794, 0.0319, 0.6129], ["O", 0.6294, 0.1256, 0.9816], ["Zr", 0.862, 0.8761, 0.5431], ["O", 0.0086, 0.0038, 0.8117], ["O", 0.0142, 0.5749, 0.6124], ["O", 0.9635, 0.4706, 0.5013], ["O", 0.1691, 0.1008, 0.7457], ["O", 0.4348, 0.3116, 0.5983], ["O", 0.9019, 0.0719, 0.7289], ["O", 0.2147, 0.3596, 0.5983], ["Zr", 0.3303, 0.3392, 0.6559], ["Al", 0.4989, 0.6447, 0.8946], ["O", 0.3049, 0.5735, 0.5565], ["O", 0.2851, 0.1652, 0.662], ["Zr", 0.1811, 0.4651, 0.7497], ["Al", 0.9728, 0.1376, 0.8422], ["Zr", 0.3118, 0.8664, 0.8958], ["O", 0.1856, 0.8429, 0.6559], ["O", 0.3524, 0.6879, 0.8748], ["Al", 0.2123, 0.8785, 0.5454], ["O", 0.905, 0.7981, 0.8653], ["O", 0.6376, 0.6213, 0.9859], ["Al", 0.8681, 0.3875, 0.5363], ["O", 0.3029, 0.4751, 0.9612], ["O", 0.466, 0.9743, 0.5032], ["Zr", 0.3921, 0.7064, 0.8048], ["O", 0.6234, 0.1312, 0.4687], ["O", 0.768, 0.4964, 0.5669], ["O", 0.8522, 0.7726, 0.5994], ["O", 0.1257, 0.6274, 0.9874], ["Zr", 0.006, 0.8852, 0.6308], ["O", 0.8738, 0.8678, 0.4694], ["O", 0.1195, 0.1062, 0.9816], ["O", 0.6255, 0.1478, 0.8719], ["Zr", 0.8337, 0.6034, 0.6267], ["Zr", 0.0501, 0.1165, 0.5664], ["Zr", 0.0487, 0.4061, 0.6254], ["Al", 0.3884, 0.3998, 0.9225], ["Zr", 0.5464, 0.028, 0.8189], ["O", 0.3063, 0.5619, 0.7827], ["Zr", 0.5402, 0.346, 0.7438], ["O", 0.7506, 0.7158, 0.5109], ["O", 0.0949, 0.2018, 0.8673], ["O", 0.1367, 0.6322, 0.7109], ["Zr", 0.9631, 0.6894, 0.7367], ["O", 0.8003, 0.3593, 0.8771], ["O", 0.3781, 0.7307, 0.7246], ["Al", 0.842, 0.4359, 0.7097], ["O", 0.0225, 0.443, 0.8811], ["O", 0.5684, 0.685, 0.8423], ["O", 0.4887, 0.7492, 0.9408], ["O", 0.1575, 0.4006, 0.6812], ["Al", 0.5842, 0.127, 0.6482], ["O", 0.7653, 0.9656, 0.9456], ["O", 0.3371, 0.8401, 0.5829], ["O", 0.9089, 0.0121, 0.5882], ["Al", 0.1561, 0.3451, 0.8624], ["O", 0.0263, 0.653, 0.7995], ["O", 0.6977, 0.9472, 0.5479], ["Zr", 0.5338, 0.6211, 0.6878]]}, "structure_after_r2scan": {"lattice_angstrom": [[10.88, 0.0, 0.0], [0.0, 10.88, 0.0], [0.0, 0.0, 29.906]], "sites_fractional": [["Si", 0.9696, 0.9806, 0.4546], ["Si", 0.283, 0.2934, 0.4579], ["Si", 0.021, 0.5212, 0.4572], ["Si", 0.2186, 0.7351, 0.4531], ["Si", 0.5218, 0.0297, 0.4563], ["Si", 0.7298, 0.2356, 0.4583], ["Si", 0.4868, 0.5032, 0.4429], ["Si", 0.7639, 0.7548, 0.4557], ["Si", 0.1279, 0.3795, 0.4119], ["Si", 0.3749, 0.1337, 0.4132], ["Si", 0.117, 0.8791, 0.4093], ["Si", 0.3602, 0.6335, 0.405], ["Si", 0.6274, 0.3738, 0.4087], ["Si", 0.8685, 0.1282, 0.4113], ["Si", 0.6221, 0.8749, 0.4133], ["Si", 0.8754, 0.6199, 0.4105], ["Si", 0.0017, 0.25, 0.3661], ["Si", 0.2503, 0.0041, 0.366], ["Si", 0.9963, 0.7496, 0.3637], ["Si", 0.2454, 0.4987, 0.3619], ["Si", 0.5002, 0.2497, 0.3637], ["Si", 0.7483, 0.9978, 0.3648], ["Si", 0.4997, 0.7531, 0.3643], ["Si", 0.7509, 0.499, 0.3637], ["Si", 0.125, 0.125, 0.3183], ["Si", 0.375, 0.375, 0.3183], ["Si", 0.125, 0.625, 0.3183], ["Si", 0.375, 0.875, 0.3183], ["Si", 0.625, 0.125, 0.3183], ["Si", 0.875, 0.375, 0.3183], ["Si", 0.625, 0.625, 0.3183], ["Si", 0.875, 0.875, 0.3183], ["Si", 0.0, 0.0, 0.2728], ["Si", 0.25, 0.25, 0.2728], ["Si", 0.0, 0.5, 0.2728], ["Si", 0.25, 0.75, 0.2728], ["Si", 0.5, 0.0, 0.2728], ["Si", 0.75, 0.25, 0.2728], ["Si", 0.5, 0.5, 0.2728], ["Si", 0.75, 0.75, 0.2728], ["Si", 0.125, 0.375, 0.2274], ["Si", 0.375, 0.125, 0.2274], ["Si", 0.125, 0.875, 0.2274], ["Si", 0.375, 0.625, 0.2274], ["Si", 0.625, 0.375, 0.2274], ["Si", 0.875, 0.125, 0.2274], ["Si", 0.625, 0.875, 0.2274], ["Si", 0.875, 0.625, 0.2274], ["Si", 0.0, 0.25, 0.1819], ["Si", 0.25, 0.0, 0.1819], ["Si", 0.0, 0.75, 0.1819], ["Si", 0.25, 0.5, 0.1819], ["Si", 0.5, 0.25, 0.1819], ["Si", 0.75, 0.0, 0.1819], ["Si", 0.5, 0.75, 0.1819], ["Si", 0.75, 0.5, 0.1819], ["Si", 0.125, 0.125, 0.1364], ["Si", 0.375, 0.375, 0.1364], ["Si", 0.125, 0.625, 0.1364], ["Si", 0.375, 0.875, 0.1364], ["Si", 0.625, 0.125, 0.1364], ["Si", 0.875, 0.375, 0.1364], ["Si", 0.625, 0.625, 0.1364], ["Si", 0.875, 0.875, 0.1364], ["Si", 0.9994, 0.9972, 0.0915], ["Si", 0.2539, 0.2495, 0.0899], ["Si", 0.0019, 0.493, 0.0915], ["Si", 0.2571, 0.7491, 0.0924], ["Si", 0.4988, 0.9983, 0.0886], ["Si", 0.7531, 0.248, 0.0891], ["Si", 0.5035, 0.4959, 0.0895], ["Si", 0.7491, 0.7524, 0.0906], ["Si", 0.1251, 0.3686, 0.044], ["Si", 0.3773, 0.1271, 0.0416], ["Si", 0.1319, 0.8743, 0.0492], ["Si", 0.38, 0.627, 0.0454], ["Si", 0.6313, 0.3735, 0.0417], ["Si", 0.8768, 0.1168, 0.0433], ["Si", 0.6219, 0.8708, 0.0412], ["Si", 0.8773, 0.6228, 0.0492], ["Si", 0.0241, 0.217, 0.9987], ["Si", 0.2317, 0.0116, 0.0007], ["Si", 0.0267, 0.7262, 0.0084], ["Si", 0.2304, 0.5238, 0.0043], ["Si", 0.527, 0.2285, 0.9955], ["Si", 0.7283, 0.0147, 0.9974], ["Si", 0.5255, 0.7189, 0.995], ["Si", 0.7452, 0.5221, 0.9999], ["Al", 0.9044, 0.3877, 0.9216], ["Al", 0.8043, 0.1685, 0.7598], ["O", 0.7476, 0.3098, 0.7332], ["O", 0.5542, 0.4768, 0.549], ["O", 0.6856, 0.9089, 0.8552], ["O", 0.6072, 0.7948, 0.7012], ["O", 0.5196, 0.4779, 0.9019], ["O", 0.8262, 0.5846, 0.6988], ["O", 0.2599, 0.8145, 0.8171], ["O", 0.8963, 0.3927, 0.6569], ["Zr", 0.3384, 0.1332, 0.7313], ["Zr", 0.6178, 0.3278, 0.8721], ["O", 0.3738, 0.6444, 0.6456], ["Zr", 0.75, 0.7354, 0.8293], ["O", 0.0991, 0.0357, 0.6323], ["O", 0.06, 0.8447, 0.752], ["Zr", 0.9576, 0.9002, 0.9141], ["O", 0.5025, 0.8608, 0.7822], ["O", 0.6877, 0.016, 0.6723], ["O", 0.3467, 0.335, 0.7336], ["O", 0.9929, 0.2827, 0.5726], ["Al", 0.4724, 0.8574, 0.7248], ["O", 0.425, 0.9592, 0.8674], ["O", 0.3831, 0.9675, 0.6983], ["O", 0.9067, 0.819, 0.6849], ["O", 0.5657, 0.5308, 0.7437], ["O", 0.8046, 0.5596, 0.8242], ["Zr", 0.6205, 0.3977, 0.607], ["O", 0.8072, 0.7804, 0.7686], ["O", 0.6542, 0.5826, 0.6335], ["O", 0.1207, 0.6296, 0.4696], ["Zr", 0.3564, 0.4018, 0.5466], ["O", 0.5082, 0.2032, 0.6935], ["O", 0.1224, 0.385, 0.8074], ["O", 0.2262, 0.035, 0.5621], ["O", 0.9617, 0.2726, 0.9548], ["O", 0.9682, 0.4597, 0.75], ["Al", 0.3849, 0.6833, 0.5872], ["O", 0.5115, 0.4291, 0.6692], ["O", 0.6943, 0.05, 0.7697], ["O", 0.7887, 0.2843, 0.5044], ["Zr", 0.7644, 0.9206, 0.7172], ["O", 0.6731, 0.2337, 0.62], ["O", 0.5862, 0.3395, 0.8092], ["O", 0.8919, 0.231, 0.8049], ["O", 0.8832, 0.0591, 0.884], ["Zr", 0.5266, 0.9226, 0.5613], ["O", 0.2458, 0.2758, 0.5102], ["O", 0.9957, 0.0241, 0.5071], ["Al", 0.6077, 0.6208, 0.5276], ["O", 0.8179, 0.4844, 0.9552], ["O", 0.5321, 0.7276, 0.5639], ["O", 0.3059, 0.3517, 0.8788], ["Zr", 0.2878, 0.9924, 0.6338], ["O", 0.4863, 0.2786, 0.9459], ["O", 0.2913, 0.9368, 0.959], ["O", 0.3942, 0.4031, 0.4711], ["O", 0.0712, 0.8353, 0.5646], ["Zr", 0.0784, 0.8144, 0.8213], ["Al", 0.0411, 0.0074, 0.7533], ["Al", 0.2584, 0.7053, 0.6855], ["O", 0.1262, 0.8772, 0.8889], ["O", 0.266, 0.8102, 0.4961], ["Al", 0.7272, 0.0265, 0.893], ["O", 0.4468, 0.1321, 0.7839], ["O", 0.5574, 0.6026, 0.4735], ["O", 0.9626, 0.7986, 0.967], ["Zr", 0.9291, 0.4291, 0.8208], ["O", 0.4818, 0.0323, 0.6143], ["O", 0.6308, 0.1236, 0.9829], ["Zr", 0.8617, 0.8675, 0.5439], ["O", 0.0156, 0.9971, 0.8117], ["O", 0.0311, 0.5785, 0.6209], ["O", 0.9694, 0.4669, 0.5034], ["O", 0.1689, 0.095, 0.7435], ["O", 0.4501, 0.3135, 0.5963], ["O", 0.9024, 0.0622, 0.73], ["O", 0.233, 0.3717, 0.5993], ["Zr", 0.3463, 0.3339, 0.6551], ["Al", 0.4989, 0.6369, 0.8963], ["O", 0.3177, 0.5745, 0.5538], ["O", 0.2889, 0.1627, 0.6603], ["Zr", 0.1877, 0.4569, 0.7511], ["Al", 0.9754, 0.1289, 0.8424], ["Zr", 0.3151, 0.8556, 0.8993], ["O", 0.19, 0.8306, 0.6573], ["O", 0.3536, 0.6787, 0.8751], ["Al", 0.2174, 0.8772, 0.5446], ["O", 0.9075, 0.7895, 0.8652], ["O", 0.6363, 0.6197, 0.985], ["Al", 0.8849, 0.3717, 0.5382], ["O", 0.3029, 0.4745, 0.9615], ["O", 0.466, 0.9791, 0.5037], ["Zr", 0.3972, 0.6983, 0.8058], ["O", 0.6242, 0.1332, 0.4708], ["O", 0.7998, 0.4641, 0.5773], ["O", 0.8609, 0.7561, 0.5977], ["O", 0.126, 0.6258, 0.9882], ["Zr", 0.0121, 0.8651, 0.6304], ["O", 0.8724, 0.8637, 0.4704], ["O", 0.1215, 0.1064, 0.9829], ["O", 0.6256, 0.1389, 0.8723], ["Zr", 0.844, 0.5895, 0.628], ["Zr", 0.0504, 0.1024, 0.5683], ["Zr", 0.0649, 0.4047, 0.6272], ["Al", 0.3876, 0.3937, 0.9241], ["Zr", 0.5466, 0.0154, 0.8202], ["O", 0.3127, 0.5521, 0.7834], ["Zr", 0.5468, 0.3483, 0.7431], ["O", 0.7434, 0.7105, 0.5094], ["O", 0.097, 0.1927, 0.8676], ["O", 0.1416, 0.6225, 0.7132], ["Zr", 0.9647, 0.6791, 0.7376], ["O", 0.7954, 0.3521, 0.8781], ["O", 0.3818, 0.7228, 0.7247], ["Al", 0.8516, 0.4237, 0.7113], ["O", 0.0205, 0.4321, 0.882], ["O", 0.572, 0.6768, 0.8449], ["O", 0.481, 0.7439, 0.9422], ["O", 0.1722, 0.393, 0.6822], ["Al", 0.5888, 0.1237, 0.6493], ["O", 0.7674, 0.9633, 0.9467], ["O", 0.3372, 0.8406, 0.5846], ["O", 0.9099, 0.996, 0.5909], ["Al", 0.1568, 0.3363, 0.8636], ["O", 0.0286, 0.6459, 0.8002], ["O", 0.6988, 0.9416, 0.5488], ["Zr", 0.5421, 0.6177, 0.6865]]}, "definitions": "The barrier for holes is the channel's valence edge less the insulator's, and that for electrons is the insulator's conduction edge less the channel's. By our own rule, the glass's valence edge passes over one filled level for every 20 anions, which in oxides usually puts it 0.2 to 0.7 eV under the highest, and with nitrogen can put it further. Its conduction edge passes over up to as many empty levels that are spread over fewer than ten atoms.", "run_times": ["r²SCAN and HSE06 on the channel's crystal in our DFT code (8 atoms): 26 s on 16 vCPUs (Intel Xeon).", "melt, quench and vibrations of the glass with PET-MAD, 6 runs (112 atoms): 2,454 to 3,212 s each on 4 vCPUs (AMD EPYC).", "r²SCAN relaxation of the glass in our DFT code, 6 runs (112 atoms): 98 to 473 s each on 16 vCPUs (AMD EPYC, Intel Xeon).", "levels of the glass in our DFT code, once with HSE06 and twice with dielectric-dependent PBE0, 6 runs (112 atoms): 279 to 484 s each on 16 vCPUs (AMD EPYC, Intel Xeon).", "melt and quench of the insulator on the channel with PET-MAD, 10 runs (216 atoms): 499 to 1,306 s each on 16 vCPUs (AMD EPYC, Intel Xeon).", "r²SCAN relaxation of the stack in our DFT code, 10 runs (216 atoms): 125 to 631 s each on 16 vCPUs (Intel Xeon)."]}